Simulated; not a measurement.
{"title": "Electromigration: the electrons' wind on Al as it jumps into a vacancy of Ni2Al3", "method": "Plane-wave PAW DFT, at 570 eV with a Fermi–Dirac smearing of 0.1 eV and no spin–orbit coupling, in a cell of 135 sites at the cold lattice. r²SCAN relaxed this named jump's ends, from shaken starts, and its path, by a nudged elastic band of five images that also tried three routes to the side, and searched its start and top for lower electronic states. Other routes through the crystal weren't searched here. On a spline through that band, and with no further relaxation, 11 images gave self-consistent Hamiltonians on 4×4×4 k-points, which the program projected on s, p and d orbitals on 2×2×2. The highest energy is that of a parabola through the top three. The wind is from our own script, and not from that program. It sets each Hamiltonian into the infinite crystal, solves for the scattered waves at the Fermi level (broadened by 0.06 eV) to all orders, fills them as a current would with one relaxation time for all, and sums their work on the atom and its yielding neighbours. Between images it interpolates the Hamiltonians by a cubic, and takes more points of that wherever the force peaks. PBEsol, RPBE and LAK take the same path, scaled to each one's own volume of the crystal, and start from the same spin state. This is a jump in the bulk, whereas atoms in a thin line mostly move along its boundaries and faces. LAK's energies aren't given.", "our tests": "From cells of 64 sites to ones of 108 or 125, r²SCAN's K changed by 1 to 11% for the own atoms of Al, Cu and Mo, by 9 µΩ·cm (over half of a value near zero) for Rh's, and by 40% for Ni in NiAl. From about 100 sites to twice as many, it changed by 7% for that jump and by 4% for one of Al in CuAl2. Twice as many images changed it by 2% or less for Mn in Cu and Nb in Al3Nb, by 3 and 12 µΩ·cm (17% and nearly all, of values near zero) for Ir in IrAl and Rh in RhSi, and by 6 to 48% for Co in Cu, Rh, Ir, W and Co2Si, whose electronic state seems to switch on the way. A band of 11 images changed it by at most 5% in five crooked jumps, and twice the broadening raised Mo's by 11%. On unrelaxed jumps in PBEsol, a rough second route through the program's own linear response gave the force at the top within about 15% in Cu and Al and 35% in Mo. The single relaxation time is untested, and matters most where electrons and holes nearly cancel.", "lab check": "This method missed its lab check. Against 14 firmly measured effective charges times resistivities, nearly all in noble or simple metals, the main method had the wrong sign in 1 (sodium, whose cold cell distorted), and erred by a factor of 1.7 on average, with a wrong sign counted as tenfold. Against 14 less certain ones it had the wrong sign in 4, and the factor was 3.3. In transition metals its sign was wrong in 3 of 4. Most measurements include the direct force, and laboratories differ severalfold. We found none for Ru, Mo, Rh, Ir, W or a compound.", "host": {"formula": "Ni2Al3", "structure": "D513", "space group": "P-3m1 (164)", "a, b and c in r²SCAN, Å": [4.006, 4.006, 4.866]}, "jump": {"sites": "from the Al site 1a to the Al site 2d", "length, Å": 2.88, "in units of a, b and c": [0.33, 0.67, -0.35], "its path, in r²SCAN": "With its copies this jump leads only within layers. By itself it then carries matter only that way, so K along the jump needn't be that of the drift. The path bends 0.5 Å off the straight line."}, "result": {"about": "K is the current's work over the whole jump, divided by the jump's length, the charge e and the current density. It's negative where the atom is pushed along the electrons' flow, towards the anode, and K over the metal's resistivity is the wind's part of this jump's effective charge Z*. The field's direct force isn't in it. An element's measured Z* combines all the jumps that carry it through the crystal, and a solute's also has the flow of vacancies around it.", "the wind's coefficient K, in µΩ·cm, for a current along the jump": {"r²SCAN": -92, "PBEsol": -83, "RPBE": -86, "LAK": -96}, "K with the Fermi level 0.05 eV lower and higher, in r²SCAN": [-91, -90], "direction": "As calculated, with the current along the jump, the wind pushes it along the electrons' flow in each method, and their range is 15% of their mean. K's real sign may be the opposite, since this method often had the wrong sign against the few, uncertain measurements in transition metals.", "K for other currents, over the jump's length in their direction, in r²SCAN": {"along c": -72, "across c": -102}, "the size of its mean force at 10 MA/cm², in r²SCAN, eV/µm": 0.092, "the highest energy over the start, with no current, eV": {"r²SCAN": 0.97, "PBEsol": 0.89, "RPBE": 0.81}, "rates": {"about": "The common logarithm of (kT/h) exp(−E/kT), per second, for this jump once the vacancy is there, with the highest energy as E. The prefactor is assumed, so it may be a power of ten or two off. In our tests, larger cells changed such barriers by up to 7%, or by up to about 2.5 powers of ten at 105 °C.", "105 °C": {"r²SCAN": -0.0, "PBEsol": 1.0, "RPBE": 2.1}, "400 °C": {"r²SCAN": 5.9, "PBEsol": 6.5, "RPBE": 7.1}}, "the highest energy over the end, for the jump back, eV": {"r²SCAN": 1.04, "PBEsol": 0.9, "RPBE": 0.91}}, "along the path, in r²SCAN": {"the atom's progress along the jump at each image, Å": [0.1, 0.33, 0.58, 0.87, 1.18, 1.48, 1.78, 2.07, 2.36, 2.61, 2.84], "energy at each image, eV": [0.0, 0.09, 0.32, 0.62, 0.87, 0.97, 0.88, 0.62, 0.31, 0.05, -0.07], "K in each stretch between images, µΩ·cm": [-59, -92, -115, -129, -146, -159, -129, -71, -21, 4], "its nearest atoms in r²SCAN, Å": {"at the start": ["2 Ni at 2.39", "1 Ni at 2.41", "1 Ni at 2.43", "2 Ni at 2.47", "2 Al at 2.84"], "at the top": ["2 Ni at 2.25", "1 Ni at 2.43"]}, "the whole defect's resistivity, µΩ·cm per at.%": {"by our script, with Ziman's formula, along the jump": {"at the start": 17.3, "at the middle image": 19.4}, "at the start, as a mean over directions": {"by that formula": 16.9, "by the program's own solver, in r²SCAN": 16.1}}}, "series": ["The electrons' wind on the host atoms in conductors for wiring"], "structures, in r²SCAN": {"crystal": {"primitive vectors, Å": [[4.0062, 0.0, 0.0], [-2.0031, 3.4695, 0.0], [0.0, 0.0, 4.866]], "atoms, Å": ["Al 0 0 0", "Al 0 2.313 3.1547", "Al 2.0031 1.1565 1.7113", "Ni 0 2.313 0.7111", "Ni 2.0031 1.1565 4.1549"], "supercell, in primitive vectors": [[0, 3, 0], [-3, -3, 0], [1, 2, 3]]}, "the jump's two sites, Å": [[0.0, 0.0, 0.0], [0.0, 2.313, -1.7113]], "the atom and its nearest at the start, from its first site": ["Al 0 0.044 -0.106", "Ni -2.056 1.126 -0.682", "Ni 2.056 1.126 -0.682", "Ni -0.001 2.314 0.692", "Ni 0 -2.308 -0.713", "Ni 1.994 -1.158 0.71", "Ni -1.995 -1.158 0.71", "Al -2.013 -1.133 -1.721", "Al 2.013 -1.133 -1.721", "Al 1.988 1.165 1.708", "Al -1.989 1.165 1.708", "Al 0 -2.303 1.705", "Al 1.86 1.239 -3.094", "Al -1.86 1.238 -3.094", "Al 0 -2.308 -3.15", "Al 1.965 3.448 -0.107", "Al -1.965 3.448 -0.106", "Al 0 2.313 3.148"], "the atom and its nearest at the top, from its first site": ["Al 0 0.893 -1.297", "Ni 2.149 1.136 -0.685", "Ni -2.149 1.137 -0.685", "Ni 0 2.291 0.692", "Al 2.007 1.204 -3.141", "Al -2.008 1.204 -3.141", "Al -2.033 -1.141 -1.713", "Al 2.034 -1.141 -1.714", "Ni 0.001 -2.205 -0.733", "Ni 0 2.268 -4.181", "Al 1.964 3.448 -0.09", "Al -1.964 3.448 -0.089", "Ni 1.98 -1.132 0.711", "Ni -1.981 -1.133 0.711", "Al -1.97 1.157 1.697", "Al 1.97 1.158 1.697", "Al 0 -0.011 -4.856", "Al 0 -2.289 -3.155", "Ni 0 4.698 -0.685", "Al 0 4.493 -3.093"]}, "run_times": ["r²SCAN relaxation of the perfect crystal (5 atoms): 13 s on 8 vCPUs (AMD EPYC).", "r²SCAN relaxations and nudged elastic band in the DFT code (134 atoms): 4,118 s on 16 vCPUs (AMD EPYC).", "r²SCAN single points along a jump, with their models in local orbitals, in the DFT code (134 atoms): 2,740 s on 32 vCPUs (AMD EPYC).", "PBEsol stresses of the perfect crystal, for its volume, in the DFT code (5 atoms): 15 s on 8 vCPUs (AMD EPYC).", "PBEsol single points along a jump, with their models in local orbitals, in the DFT code (134 atoms): 2,064 s on 32 vCPUs (AMD EPYC).", "RPBE stresses of the perfect crystal, for its volume, in the DFT code (5 atoms): 14 s on 8 vCPUs (AMD EPYC).", "RPBE single points along a jump, with their models in local orbitals, in the DFT code (134 atoms): 4,952 s on 32 vCPUs (Intel Xeon).", "LAK stresses of the perfect crystal, for its volume, in the DFT code (5 atoms): 19 s on 8 vCPUs (AMD EPYC).", "LAK single points along a jump, with their models in local orbitals, in the DFT code (134 atoms): 3,441 s on 32 vCPUs (Intel Xeon).", "r²SCAN residual resistivity in the DFT code (134 atoms): 431 s on 16 vCPUs (Intel Xeon)."]}